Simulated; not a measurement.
{"formula": "Ti3Ir2Zn3", "space_group": "P-62m", "property": "Bader charges", "method": {"name": "r²SCAN, with Bader's analysis of the density", "program": "our DFT code", "known_error": "In our tests on over 100 crystals, our DFT code's and VASP's mean charges of an element differed by 0.01 e in the median, and by about 0.3 e at most, in perchlorates, where our DFT code's match a calculation with all the electrons."}, "notes": ["A Bader charge is not an oxidation state: in a salt it's usually smaller, and in an alloy it also counts how the atoms share the space.", "Our own script averages the atoms' charges, and gives any maximum of the density on a bond between two like atoms of a non-metal or metalloid to those atoms.", "Electrons between the atoms, as in an electride, count as an atom's unless the density has a maximum there.", "The values leave out spin–orbit coupling."], "values": {"mean_charges_e": {"Ti": 1.44, "Ir": -1.79, "Zn": -0.25}, "mean_basin_volumes_Å3": {"Ti": 10.0, "Ir": 22.2, "Zn": 16.9}}, "structure": {"cell": {"a": 6.997, "c": 2.95}, "sites": [["Ti", "3f", 0.4135, 0, 0], ["Ir", "2d", "1/3", "2/3", 0.5], ["Zn", "3g", 0.7769, 0, 0.5]], "relaxed_in": "r²SCAN", "starting_structure": "a calculated one from the Alexandria database"}, "ground_state": {"method": "r²SCAN", "program": "our DFT code", "energy_above_hull_meV_per_atom": 51, "magnetic_order": "none"}, "run_times": {"this_property": ["Our DFT code, r²SCAN single point with Bader charges (8 atoms, 833 k-points): 26 s on 4 vCPUs (AMD EPYC)."]}}